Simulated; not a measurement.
{"formula": "SmNbO4", "space_group": "C2/c", "property": "relaxed structure and ground state", "method": {"name": "PBEsol", "program": "our DFT code", "in_general": "The crystal is relaxed with density functional theory in our DFT code, a plane-wave PAW code, using PBEsol, a GGA functional, with spin. DFT starts from a learned potential's guess (PET-MAD or PET-OMat) where that lies near the starting structure, and from the starting structure too where the guess goes far. A few collinear magnetic orders are tried wherever a moment survives, and the relaxation keeps the starting symmetry unless such an order lowers it. All this is at 0 K, for perfectly ordered crystals, without zero-point energy, spin–orbit coupling, a Hubbard U or long-range dispersion forces.", "caveats": ["Holding 4f in the core can leave false steps in formation energy against La and Lu, which keep it in the valence. We haven't measured them in PBEsol. A frozen 4f shell overstates the lanthanides' contraction. In our r²SCAN tests against measured cells, insulators' volumes were typically 2% too large with Pr or Nd and 1 to 2% too small with Dy to Tm, against 0.5% too large with Y, La or Lu.", "Our PAW files hold the 4f electrons of Sm in the core, as those of a trivalent ion, so its 4f moments and levels are left out unless a method treats that shell by name."]}, "notes": ["Sm is calculated as trivalent, with its 4f electrons held in the core, so their moment and levels are left out. Its PAW file is pslibrary's, regenerated by Quantum ESPRESSO 7.5's atomic code with an added f projector that was set by agreement with VASP.", "Holding 4f in the core can leave false steps in formation energy against La and Lu, which keep it in the valence. We haven't measured them in PBEsol. A frozen 4f shell overstates the lanthanides' contraction. In our r²SCAN tests against measured cells, insulators' volumes were typically 2% too large with Pr or Nd and 1 to 2% too small with Dy to Tm, against 0.5% too large with Y, La or Lu."], "structure": {"cell": {"a": 7.106, "b": 11.118, "c": 5.106, "beta": 130.97}, "sites": [["Sm", "4e", 0, 0.1295, 0.25], ["Nb", "4e", 0, 0.6036, 0.25], ["O", "8f", 0.1537, 0.2915, 0.6592], ["O", "8f", 0.2422, 0.4684, 0.2004]], "relaxed_in": "PBEsol", "starting_structure": "a calculated one from the Materials Project", "before_relaxation": {"space_group": "C2/c", "cell": {"a": 7.21, "b": 11.226, "c": 5.167, "beta": 131.41}, "sites": [["Sm", "4e", 0, 0.1289, 0.25], ["Nb", "4e", 0, 0.606, 0.25], ["O", "8f", 0.1562, 0.2908, 0.6606], ["O", "8f", 0.2443, 0.4679, 0.1991]]}}, "values": {"volume_Å3_per_atom": 12.69, "density_g_per_cm3": 6.7, "formation_energy_eV_per_atom": -3.207, "band_gap_eV": 3.57, "least_direct_gap_eV": 3.75, "magnetic_order_without_4f_moments": "none"}, "notes_on_the_results": {"notes": ["Relaxed SmNbO₄: space group C2/c, 12 atoms in the primitive cell, 12.69 Å³ per atom, 6.70 g/cm³", "Neighbours: Sm has 8 O at 2.35 to 2.45 Å. Nb has 6 O (2 at 1.85, 2 at 1.92 and 2 at 2.42 Å) [2 more O at 3.13 Å]. O1 has 1 Nb at 1.85 Å and 2 Sm at 2.35 and 2.41 Å. O2 has 2 Nb at 1.92 and 2.42 Å and 2 Sm at 2.38 and 2.45 Å. The shortest Nb–Nb distance is 3.44 Å, Sm–Nb 3.56 Å and Sm–Sm 3.80 Å.", "Formation energy: −3.207 eV per atom, from rhombohedral Sm (space group R-3m), bcc Nb (space group Im-3m) and O₂ molecules.", "Magnetism: no moments survive from a start with parallel spins. Sm's 4f moment is left out, since its 4f electrons are held in the core.", "Band gap (PBEsol): 3.57 eV, indirect, from Γ to the zone-boundary point k = (0, 1, 0). The least direct gap is 3.75 eV, at a point near k = (0, 0.85, 0). Here k is in the reciprocal axes of the conventional cell."]}, "run_times": {"this_calculation": ["The learned potential PET-OMat, first guess at the structure, which DFT may not use (12 atoms): 9 s on 4 vCPUs (AMD EPYC).", "Our DFT code, PBEsol single point, 2 runs (12 atoms): 7 s (60 k-points, spin-polarised) and 7 s (256 k-points) on 4 vCPUs (AMD EPYC).", "Our DFT code, PBEsol relaxation (12 atoms, 60 k-points, 11 steps): 23 s on 4 vCPUs (AMD EPYC).", "Our DFT code, PBEsol single point with band energies, 3 runs (12 atoms, 60 k-points): from 3 s (bands at 10 k-points) to 7 s (bands at 110 k-points) on 4 vCPUs (AMD EPYC), summing to 13 s.", "Together these used 3.9 vCPU-minutes."]}}